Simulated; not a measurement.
{"formula": "GaAtCl", "space_group": "C2/m", "property": "electric field gradients and quadrupole couplings", "method": {"name": "r²SCAN+rVV10", "program": "dft", "known_error": "In our tests on 74 crystals, 83 quadrupole couplings of various elements lay typically 10% from the measured ones, and within 25% four times in five, though small ones can be far off."}, "notes": ["The gradients are for atoms at rest. Vzz is the tensor's principal value of largest size. A coupling is the size of eQVzz/h, for the isotope's tabulated quadrupole moment Q (Stone, IAEA, INDC(NDS)-0833, 2021).", "Spin–orbit coupling is left out, which can move the gradients at and beside At. In our tests it moved some heavy elements' by next to nothing, and Bi's in Bi₂Se₃ by over half.", "We haven't compared a gradient at At with measurement, so the known error doesn't cover it.", "The remaining notes are on the crystal's structure and ground state.", "Nearly all the compounds of At from which the hull is built are copies of like elements' compounds, so a missing competing phase is likelier than usual.", "Spin–orbit coupling, left out unless a result names it, is strong in At. In our r²SCAN tests it raised four astatides' formation energies by 0.2 eV per At atom, lowered KAtF₄'s by as much, and narrowed the astatides' gaps by up to 0.9 eV.", "The gap in r²SCAN+rVV10 is typically 20 to 30% too narrow, by our tests.", "With spin–orbit coupling a gap in r²SCAN+rVV10 is usually too narrow, so it needn't be nearer the real one than the gap without."], "values": {"sites": {"Ga": {"Vzz_1e21_V_per_m2": -11.0, "asymmetry": 0.56, "isotope": "69Ga", "quadrupole_coupling_size_MHz": 45.5, "highest_NQR_line_MHz": 23.9}, "At": {"Vzz_1e21_V_per_m2": -112, "asymmetry": 0.27}, "Cl": {"Vzz_1e21_V_per_m2": 17.2, "asymmetry": 0.01, "Vzz_axis": "towards a neighbouring Ga", "isotope": "35Cl", "quadrupole_coupling_size_MHz": 34.0, "highest_NQR_line_MHz": 17.0}}}, "structure": {"cell": {"a": 16.453, "b": 4.099, "c": 6.504, "beta": 107.09}, "sites": [["Ga", "4i", 0.0754, 0, 0.025], ["At", "4i", 0.3767, 0, 0.2011], ["Cl", "4i", 0.1623, 0, 0.3481]], "relaxed_in": "r²SCAN+rVV10", "starting_structure": "a guess, made by putting other elements into another crystal's structure, with its cell estimated from like compounds, by learned potentials and a fit to DFT's volumes"}, "ground_state": {"method": "r²SCAN+rVV10", "program": "dft", "energy_above_hull_meV_per_atom": 5, "magnetic_order": "none"}, "notes_on_the_results": {"notes": ["By Löwdin's projections, Cl's p orbital along the axis of Vzz holds 1.61 electrons, and the two across it 1.91 each on average. These counts move charge from anions to cations, so they compare only between sites with like neighbours, and to about 0.03 electron. In our tests such counts followed large changes of a gradient, but not always those of about 10%."]}, "run_times": {"this_property": ["r²SCAN+rVV10 single point with electric field gradients (6 atoms, 200 k-points): 34 s on 4 vCPUs (Intel Xeon).", "r²SCAN+rVV10 single point (6 atoms, 200 k-points): 52 s on 4 vCPUs (Intel Xeon).", "Together these used 5.7 vCPU-minutes."]}}